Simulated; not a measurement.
{"formula": "BiNiUO6", "space_group": "P-3", "property": "magnetic ordering temperature, exchange couplings and magnons", "method": {"name": "r²SCAN+U (U = 2.4 eV on Ni and 1 eV on uranium) fit to collinear orders' energies, with a classical Monte Carlo", "program": "The DFT code and UppASD 6.0.2", "known_error": "On oxides and fluorides with a U it was mostly too low, and came within a quarter of the measured ordering temperature for 7 of 9 in our first test but only 1 of 11 in a second, where it gave 0.1 to 2 times the measured one, and it was far too high for a ferromagnetic iodide."}, "notes": ["The couplings are from the energies of collinear orders, with the relaxed crystal held. 11 runs were made, in cells of up to 72 atoms. The k-meshes have 24 to 48 points.", "The magnons are from linear spin-wave theory without anisotropy.", "The Curie–Weiss temperature is much rougher than an ordering temperature, and can have the wrong sign where couplings compete.", "A coupling's neighbours are the number of such pairs that an atom of its first site has, on average.", "With the same couplings, quantum spins S would have mean-field and Curie–Weiss temperatures (S + 1)/S times as large as these classical ones.", "With a U the couplings and magnons may still be too strong. Classical spins order too low, which can hide that in the temperature.", "The values leave out spin–orbit coupling.", "The remaining notes are on the crystal's structure and ground state.", "In our tests on oxides of divalent Mn or Ni, the gap in r²SCAN with a U was mostly too narrow, by up to 1.8 eV.", "r²SCAN+U can choose the wrong magnetic order, or give one to a crystal that really has none."], "caution": "Some of these results are doubtful; see the notes after them.", "structure": {"cell": {"a": 5.322, "c": 9.733}, "sites": [["Bi", "1a", 0, 0, 0], ["Bi", "1b", 0, 0, 0.5], ["Ni", "2d", "1/3", "2/3", 0.2413], ["U", "2d", "1/3", "2/3", 0.7574], ["O", "6g", 0.0012, 0.3608, 0.6437], ["O", "6g", 0.0068, 0.3331, 0.125]], "relaxed_in": "r²SCAN+U (U = 2.4 eV on Ni and 1 eV on uranium)", "starting_structure": "a calculated one from the Alexandria database"}, "values": {"neel_temperature_K": 14, "mean_field_temperature_K": 22, "curie_weiss_temperature_K": -2.1, "model_keeps_the_order": true, "magnon_bandwidth_meV": 6.9, "fastest_magnon_speed_km_per_s": 1.9, "slowest_magnon_speed_km_per_s": 1.1, "mean_spins_with_what_they_induce_μB": {"Ni": 2.0}, "chief_couplings": [{"pair": "Ni–Ni", "distance_Å": 5.32, "neighbours": 6, "spins": "parallel", "J_meV": 0.4}, {"pair": "Ni–Ni", "distance_Å": 5.61, "neighbours": 3, "spins": "opposed", "J_meV": -1.09}, {"pair": "Ni–Ni", "distance_Å": 5.9, "neighbours": 3, "spins": "parallel", "J_meV": 0.06}, {"pair": "Ni–Ni", "distance_Å": 7.73, "neighbours": 3, "spins": "opposed", "J_meV": 0.05}]}, "ground_state": {"method": "r²SCAN+U", "program": "dft", "energy_above_hull_meV_per_atom": 63, "magnetic_order": "antiferromagnetic"}, "notes_on_the_results": {"notes": ["They are fitted to E = −Σ J e·e over pairs of unit vectors, so a positive J favours parallel spins. There are 5 couplings, out to 7.9 Å, which take in those of longer bonds. Of the couplings, 1 is too small to tell from none, and taken as none. The fit misses the energies by 0.06 meV per spin, where those energies span 4.0 meV per spin. So large a misfit could hide weak couplings that matter, so the results are rough.", "All of one atom's couplings add up to: Ni +5.72 meV. In such a sum each counts as positive where it favours this order. In the model, parallel spins lie 3.1 meV per spin above this order, with the structure held.", "In the model this order is stable against every small turn, so no spiral, canting or other order lies lower.", "The remaining notes are on the crystal's structure and ground state.", "The crystal's relaxation began in space group P-31c with 18 atoms in the primitive cell, and didn't keep that symmetry.", "The ground state's band edges weren't searched for again with spin–orbit coupling, so its gap with that may be too wide."]}, "run_times": {"this_property": ["r²SCAN+U single point, 11 runs (spin-polarised): from 15 s (36 atoms, 48 k-points) to 3.8 min (72 atoms, 24 k-points) on 16 vCPUs, summing to 14 min.", "UppASD, classical Heisenberg Monte Carlo temperature scan with the model's ground state and spin waves (4 spins and 30 couplings per cell, supercells of some thousands of spins): 43 s on 16 vCPUs (AMD EPYC).", "Together these used 3.8 vCPU-hours."]}}